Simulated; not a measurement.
{"formula": "YIr3", "space_group": "R-3m", "property": "surface energy and work function", "of": {"face": "(0 1 -1 2)", "termination": "3 Ir, with Y at 0.25 Å beneath it as cut"}, "method": {"name": "r²SCAN on a slab", "program": "dft", "known_error": "In our r²SCAN tests, work functions were 0.2 eV too low on average and up to 0.7 (37 faces of 16 crystals), and five elements' mean surface energies within 21% of measurement; compounds' are untested."}, "notes": ["The surface stress is rough: in our test on one face of a metal, it went from 0.8 to 1.9 N/m with the mesh and the thickness.", "The cut breaks 28.7 Y–Ir (3.04 to 3.40 Å), 20.5 Ir–Ir (2.61 to 3.05 Å) and 4.1 Y–Y (3.37 Å) bonds per nm², for the two new faces together.", "The slab is bare and stoichiometric. A learned potential (PET-OMat) chose its cut and starting positions, from which r²SCAN relaxed it, with its middle held. A reconstruction may have been missed, and no other thickness was tried.", "The values leave out spin–orbit coupling.", "The remaining notes are on the crystal's structure and ground state.", "A real form can lie above another if it is made at high pressure or temperature. DFT can also misrank two forms, as r²SCAN puts rutile above anatase, and hcp Co above bcc."], "caution": "The crystal's structure or ground state is in some doubt; see the notes after the results.", "values": {"surface_energy_J_per_m2": 2.14, "work_function_eV": 4.37, "tensile_surface_stress_averaged_over_directions_N_per_m": 3.1, "outer_atoms_move_out_from_slab_middle_A": {"Ir": {"least": -0.32, "greatest": -0.14}}}, "structure": {"cell": {"a": 5.276, "c": 26.2}, "sites": [["Y", "3a", 0, 0, 0], ["Y", "6c", 0, 0, 0.1391], ["Ir", "3b", 0, 0, 0.5], ["Ir", "6c", 0, 0, 0.3325], ["Ir", "18h", 0.1658, 0.8342, 0.4151]], "relaxed_in": "r²SCAN", "starting_structure": "a calculated one from the Materials Project", "slab": {"atoms": 36, "thickness_A": 12.9, "surface_cell": {"a": 5.28, "b": 9.25, "gamma": 90.0}}}, "ground_state": {"method": "r²SCAN", "program": "dft", "energy_above_hull_meV_per_atom": 12, "magnetic_order": "none"}, "notes_on_the_results": {"notes": ["The remaining notes are on the crystal's structure and ground state.", "Another structure of this formula, one built by analogy with a form of YRh₃, in space group P6_3/mmc, lies 8 meV per atom below the crystal."]}, "run_times": {"this_property": ["The learned potential PET-OMat, first guess at the structure, which DFT may not use (12 atoms): 12 s on 4 vCPUs (Intel Xeon).", "The learned potential PET-OMat, screening and relaxations of candidate slabs, 3 runs (at most 112 atoms): from 71 s (1 face) to 7.9 min (13 faces) on 16 vCPUs, summing to 11 min.", "r²SCAN relaxation in a fixed cell (24 atoms, 49 k-points, cell with vacuum, 4 steps): 64 s on 4 vCPUs (Intel Xeon 6975P-C).", "r²SCAN relaxation in a fixed cell, 4 runs (cell with vacuum): from 54 s (48 atoms, 28 k-points, 6 steps) to 3.9 min (72 atoms, 21 k-points, 6 steps) on 16 vCPUs, summing to 6.7 min.", "r²SCAN single point, 7 runs: from 1.7 min (24 atoms, 121 k-points, cell with vacuum) to 9.1 min (24 atoms, 660 k-points) on 4 vCPUs, summing to 30 min.", "r²SCAN single point, 3 runs: from 64 s (12 atoms, 990 k-points) to 4.0 min (36 atoms, 66 k-points, cell with vacuum) on 16 vCPUs (Intel Xeon), summing to 8.5 min.", "Together these used 9.0 vCPU-hours.", "These runs were for 5 cuts of its faces together."]}}